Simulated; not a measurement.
{"formula": "NaCu3Ru4O12", "space_group": "Im-3", "property": "shifts of the vibrations at Γ with pressure", "method": {"name": "harmonic modes at Γ, from force constants by displacements in r²SCAN, in cells with 2% less and more volume, with the shape and atoms relaxed, in the same magnetic order", "program": "The DFT code, with our own scripts for the modes and their slopes", "known_error": "In our only test on a metal, Sb, the slope was nearly twice the measured one, while in 14 insulators without moments, half of 62 measured slopes, all under 10 cm⁻¹ per GPa, were met within 0.4."}, "notes": ["A Grüneisen parameter is −d ln ν/d ln V, and a slope is that times the frequency over the bulk modulus, both at zero pressure and 0 K.", "In our tests, two codes' Grüneisen parameters differed by up to 0.15 for lines above 170 cm⁻¹, and mostly by up to 0.4 for those from 90 to 150, and none under 90 was compared. For a line near 90 cm⁻¹ that pressure softens fast, they were −5.9 and −4.4.", "In our tests on 20 non-magnetic metals in r²SCAN, 1.5 times the k-points along each axis changed the highest line's Grüneisen parameter by 3% or less in 18, and by 10 and 14% in the other two.", "The k-points can move a metal's low modes far: in our tests a denser mesh raised one by half in one metal, and made a large imaginary one real in another.", "The remaining notes are on the crystal's structure and ground state.", "Without a U, r²SCAN can turn an insulating oxide or halide with moments into a metal.", "r²SCAN can give a metal moments that are too large, or that the real one lacks, and can choose the wrong order."], "caution": "Some of these results are doubtful; see the notes after them.", "values": {"highest_mode_slope_cm-1_per_GPa": 5.2, "highest_mode_gruneisen_parameter": 2.0, "least_gruneisen_parameter_of_modes_from_50_cm-1": -1.37, "modes": [{"frequency_cm-1": 144, "symmetry": "Tu", "allowed_in": "infrared", "gruneisen_parameter": 2.6, "slope_cm-1_per_GPa": 1.6, "kinetic_energy_and_motion": "Na 80%"}, {"frequency_cm-1": 158, "symmetry": "Tu", "allowed_in": "infrared", "gruneisen_parameter": 0.8, "slope_cm-1_per_GPa": 0.5, "kinetic_energy_and_motion": "Cu 74%, Ru 21%"}, {"frequency_cm-1": 170, "symmetry": "Au", "allowed_in": "neither Raman nor infrared", "gruneisen_parameter": 0.16, "slope_cm-1_per_GPa": 0.1, "kinetic_energy_and_motion": "Ru 92%"}, {"frequency_cm-1": 182, "symmetry": "Tu", "allowed_in": "infrared", "gruneisen_parameter": 0.83, "slope_cm-1_per_GPa": 0.6, "kinetic_energy_and_motion": "Cu 58%, O 25%"}, {"frequency_cm-1": 187, "symmetry": "Tg", "allowed_in": "Raman", "gruneisen_parameter": -1.37, "slope_cm-1_per_GPa": -1.1, "kinetic_energy_and_motion": "O 100%"}, {"frequency_cm-1": 187, "symmetry": "Eu", "allowed_in": "neither Raman nor infrared", "gruneisen_parameter": 0.98, "slope_cm-1_per_GPa": 0.8, "kinetic_energy_and_motion": "Ru 93%"}, {"frequency_cm-1": 228, "symmetry": "Tu", "allowed_in": "infrared", "gruneisen_parameter": 1.4, "slope_cm-1_per_GPa": 1.4, "kinetic_energy_and_motion": "Cu 47%, Ru 44%"}, {"frequency_cm-1": 270, "symmetry": "Eg", "allowed_in": "Raman", "gruneisen_parameter": 0.47, "slope_cm-1_per_GPa": 0.5, "kinetic_energy_and_motion": "O 100%"}, {"frequency_cm-1": 277, "symmetry": "Tu", "allowed_in": "infrared", "gruneisen_parameter": 0.93, "slope_cm-1_per_GPa": 1.1, "kinetic_energy_and_motion": "O 58%, Ru 32%"}, {"frequency_cm-1": 280, "symmetry": "Tu", "allowed_in": "infrared", "gruneisen_parameter": 1.04, "slope_cm-1_per_GPa": 1.2, "kinetic_energy_and_motion": "O 58%, Ru 38%"}, {"frequency_cm-1": 335, "symmetry": "Tu", "allowed_in": "infrared", "gruneisen_parameter": 1.48, "slope_cm-1_per_GPa": 2.1, "kinetic_energy_and_motion": "Ru 53%, Cu 35%"}, {"frequency_cm-1": 365, "symmetry": "Tu", "allowed_in": "infrared", "gruneisen_parameter": 1.12, "slope_cm-1_per_GPa": 1.7, "kinetic_energy_and_motion": "O 45%, Ru 29%, Cu 25%"}, {"frequency_cm-1": 379, "symmetry": "Ag", "allowed_in": "Raman", "gruneisen_parameter": 0.64, "slope_cm-1_per_GPa": 1.0, "kinetic_energy_and_motion": "O 100%"}, {"frequency_cm-1": 468, "symmetry": "Tg", "allowed_in": "Raman", "gruneisen_parameter": 2.18, "slope_cm-1_per_GPa": 4.3, "kinetic_energy_and_motion": "O 100%; stretches Cu–O"}, {"frequency_cm-1": 480, "symmetry": "Ag", "allowed_in": "Raman", "gruneisen_parameter": 1.52, "slope_cm-1_per_GPa": 3.1, "kinetic_energy_and_motion": "O 100%; stretches Cu–O"}, {"frequency_cm-1": 519, "symmetry": "Tg", "allowed_in": "Raman", "gruneisen_parameter": 2.72, "slope_cm-1_per_GPa": 6.0, "kinetic_energy_and_motion": "O 100%; stretches Ru–O"}, {"frequency_cm-1": 534, "symmetry": "Eg", "allowed_in": "Raman", "gruneisen_parameter": 1.32, "slope_cm-1_per_GPa": 3.0, "kinetic_energy_and_motion": "O 100%; stretches Cu–O"}, {"frequency_cm-1": 542, "symmetry": "Au", "allowed_in": "neither Raman nor infrared", "gruneisen_parameter": 2.96, "slope_cm-1_per_GPa": 6.8, "kinetic_energy_and_motion": "O 92%; stretches Ru–O"}, {"frequency_cm-1": 558, "symmetry": "Tu", "allowed_in": "infrared", "gruneisen_parameter": 2.38, "slope_cm-1_per_GPa": 5.6, "kinetic_energy_and_motion": "O 88%; stretches Ru–O"}, {"frequency_cm-1": 561, "symmetry": "Eu", "allowed_in": "neither Raman nor infrared", "gruneisen_parameter": 2.65, "slope_cm-1_per_GPa": 6.3, "kinetic_energy_and_motion": "O 93%; stretches Ru–O"}, {"frequency_cm-1": 588, "symmetry": "Tu", "allowed_in": "infrared", "gruneisen_parameter": 1.96, "slope_cm-1_per_GPa": 4.8, "kinetic_energy_and_motion": "O 88%; stretches Cu–O"}, {"frequency_cm-1": 611, "symmetry": "Tu", "allowed_in": "infrared", "gruneisen_parameter": 1.81, "slope_cm-1_per_GPa": 4.7, "kinetic_energy_and_motion": "O 91%; stretches Cu–O"}, {"frequency_cm-1": 615, "symmetry": "Tg", "allowed_in": "Raman", "gruneisen_parameter": 2.0, "slope_cm-1_per_GPa": 5.2, "kinetic_energy_and_motion": "O 100%; stretches Ru–O"}], "bulk_modulus_GPa": 237}, "structure": {"cell": {"a": 7.38}, "sites": [["Na", "2a", 0, 0, 0], ["Cu", "6b", 0, 0.5, 0.5], ["Ru", "8c", 0.25, 0.25, 0.25], ["O", "24g", 0, 0.1755, 0.3118]], "relaxed_in": "r²SCAN", "starting_structure": "a measured one from the Crystallography Open Database"}, "ground_state": {"method": "r²SCAN", "program": "dft", "energy_above_hull_meV_per_atom": 0, "magnetic_order": "ferrimagnetic"}, "notes_on_the_results": {"notes": ["If it's really a metal, free electrons largely hide the infrared lines.", "A separate calculation of its harmonic spectrum, by frozen waves, found no imaginary mode at its own wavevectors.", "The remaining notes are on the crystal's structure and ground state.", "The ground state leaves out spin–orbit coupling, which is strong on Ru, and can change or remove the moments, and with them the order and any gap."]}, "run_times": {"this_property": ["r²SCAN relaxation in a fixed cell, 3 runs (20 atoms, 8×8×8 k-mesh, spin-polarised, 3 steps): 25 to 29 s each on 16 vCPUs (AMD EPYC), summing to 81 s.", "r²SCAN finite-difference Γ-point phonons with their ground state, 3 runs (20 atoms, 8×8×8 k-mesh, spin-polarised): 13 to 29 min each on 16 vCPUs, summing to 64 min.", "Together these used 17 vCPU-hours."]}}